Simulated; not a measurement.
{"formula": "Ag2MgSnSe4", "space_group": "I-42m", "property": "infrared spectrum", "method": {"name": "r²SCAN+rVV10, from the harmonic vibrations at Γ and the Born charges, with the response to a field in r²SCAN", "program": "dft", "known_error": "In our tests of r²SCAN on 200 measured infrared and Raman lines of 41 crystals, half of the frequencies were within 1.6% and nine in ten within 7%, soft ones worst, but no intensity was compared with a measurement."}, "notes": ["By symmetry, the optical modes are 2A1 + 2B1, seen in Raman spectra alone; 4B2 + 6E, seen in both Raman and infrared spectra; and A2, seen in neither.", "Only a few kinds of bond are examined in naming a mode's motion, so it may also stretch others.", "The lines are at their harmonic, transverse frequencies. Stability away from Γ wasn't calculated. Intensities are areas, averaged over directions and for a mole of the formula as it's written. A relative one has the largest as 100, and is null where symmetry forbids the line. Brackets give the direction of the field that is absorbed. Only the main shares of the kinetic energy are given.", "The values leave out spin–orbit coupling.", "The remaining notes are on the crystal's structure and ground state.", "r²SCAN+rVV10 puts Cu's and Ag's filled d levels too high, so such a compound's gap is typically 0.6 to 1.1 eV too narrow, and can close."], "caution": "The crystal's structure or ground state is in some doubt; see the notes after the results.", "values": {"infrared_active_lines": 10, "strongest_line_cm-1": 261, "its_intensity_km_per_mol": 544, "total_intensity_km_per_mol": 1328, "highest_polar_longitudinal_frequency_cm-1": 296, "lines": [{"frequency_cm-1": 30, "symmetry": "E (⊥ c)", "relative_intensity": 0, "raman_active": true, "kinetic_energy": "Ag 39%, Se 38%, Sn 16%"}, {"frequency_cm-1": 33, "symmetry": "B1", "relative_intensity": null, "raman_active": true, "kinetic_energy": "Ag 76%, Se 24%"}, {"frequency_cm-1": 54, "symmetry": "E (⊥ c)", "relative_intensity": 0, "raman_active": true, "kinetic_energy": "Ag 70%, Se 21%"}, {"frequency_cm-1": 78, "symmetry": "B2 (∥ c)", "relative_intensity": 0, "raman_active": true, "kinetic_energy": "Se 50%, Sn 33%, Mg 15%"}, {"frequency_cm-1": 123, "symmetry": "B2 (∥ c)", "relative_intensity": 8, "raman_active": true, "kinetic_energy": "Ag 66%, Se 26%"}, {"frequency_cm-1": 139, "symmetry": "E (⊥ c)", "relative_intensity": 1, "raman_active": true, "kinetic_energy": "Se 52%, Ag 30%"}, {"frequency_cm-1": 147, "symmetry": "E (⊥ c)", "relative_intensity": 31, "raman_active": true, "kinetic_energy": "Se 69%, Ag 29%"}, {"frequency_cm-1": 148, "symmetry": "A2", "relative_intensity": null, "raman_active": false, "kinetic_energy": "Se 100%"}, {"frequency_cm-1": 164, "symmetry": "A1", "relative_intensity": null, "raman_active": true, "kinetic_energy": "Se 100%"}, {"frequency_cm-1": 183, "symmetry": "B1", "relative_intensity": null, "raman_active": true, "kinetic_energy": "Se 76%, Ag 24%"}, {"frequency_cm-1": 189, "symmetry": "A1", "relative_intensity": null, "raman_active": true, "kinetic_energy": "Se 100%", "motion": "stretches Sn–Se"}, {"frequency_cm-1": 222, "symmetry": "E (⊥ c)", "relative_intensity": 51, "raman_active": true, "kinetic_energy": "Se 57%, Sn 42%", "motion": "stretches Sn–Se"}, {"frequency_cm-1": 228, "symmetry": "B2 (∥ c)", "relative_intensity": 24, "raman_active": true, "kinetic_energy": "Se 57%, Sn 42%", "motion": "stretches Sn–Se"}, {"frequency_cm-1": 261, "symmetry": "E (⊥ c)", "relative_intensity": 100, "raman_active": true, "kinetic_energy": "Mg 83%, Se 17%", "motion": "stretches Mg–Se"}, {"frequency_cm-1": 287, "symmetry": "B2 (∥ c)", "relative_intensity": 28, "raman_active": true, "kinetic_energy": "Mg 77%, Se 19%", "motion": "stretches Mg–Se"}]}, "structure": {"cell": {"a": 5.906, "c": 12.373}, "sites": [["Ag", "4d", 0, 0.5, 0.25], ["Mg", "2a", 0, 0, 0], ["Sn", "2b", 0, 0, 0.5], ["Se", "8i", 0.2475, 0.2475, 0.3788]], "relaxed_in": "r²SCAN+rVV10", "starting_structure": "a calculated one, made by putting other elements into a structure from the Materials Project or the Crystallography Open Database and relaxing it with the learned potential PET-OMat"}, "ground_state": {"method": "r²SCAN+rVV10", "program": "dft", "energy_above_hull_meV_per_atom": 32, "magnetic_order": "none"}, "notes_on_the_results": {"notes": ["The Born charges, as means over directions and each element's atoms, are 1.21 for Ag, 1.99 for Mg, 2.90 for Sn and −1.83 for Se. A line's dipole needn't follow from the mean Born charges, since their principal values run from 1.32 to 2.32 for Mg and from −2.55 to −1.30 for Se.", "The remaining notes are on the crystal's structure and ground state.", "Another structure of this formula, one from Alexandria in space group I-4, lies 13 meV per atom below the crystal."]}, "run_times": {"this_property": ["r²SCAN+rVV10 finite-difference Γ-point phonons with their ground state (8 atoms, 200 k-points): 81 s on 16 vCPUs (AMD EPYC).", "r²SCAN DFPT permittivity and Born charges with their ground state (8 atoms, 200 k-points, further k-points of its own for the field's response): 39 s on 16 vCPUs (AMD EPYC).", "Together these used 32 vCPU-minutes."]}}